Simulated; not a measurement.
{"formula": "Mo2O4(P2O7)", "space_group": "Pnma", "property": "point defect", "of": {"defect": "Nb on Mo's site", "site": ["Mo", "4c", 0.2498, 0.25, 0.4778]}, "method": {"name": "r²SCAN supercell at one k-point, searched from several starting structures in PBEsol, relaxed in VASP, given its energies by single points in our DFT code, corrected for its size, and set against HSE06's band edges", "program": "VASP 6.6.1 for the supercells' structures, with our DFT code for their energies, our DFT code for the band edges and the permittivity, our DFT code for the search for higher spins, and pydefect 0.10.1 for the correction", "known_error": "Twenty-four acceptors' levels were 0.26 eV from measured ones on average, and mostly too deep; formation energies were 0.5 eV off for Schottky and Frenkel pairs, nearly all in halides, and a like calculation of neutral oxygen vacancies was 0.8 eV off. All those tests but the oxygen vacancies' had VASP's energies for the supercells, and not our DFT code's. For those energies the cells weren't relaxed again in our DFT code, which would usually change the energies only slightly. A capture's relaxation and emission peak are more sensitive to that."}, "notes": ["Where Nb has a partly filled d or f shell, its levels are less sure, since r²SCAN misplaces such a shell.", "The remaining notes are on the crystal's structure and ground state.", "A real form can lie above another if it is made at high pressure or temperature. DFT can also misrank two forms, as r²SCAN puts rutile above anatase, and hcp Co above bcc.", "In a wide-gap oxide of Ti, V, Nb, Ta, Mo or W, the gap in r²SCAN is typically 0 to 15% below the measured edge of absorption, by our tests."], "caution": "Some of these results are doubtful; see the notes after them.", "values": {"host_band_gap_eV": 4.22, "stable_charges": null, "transition_levels": [{"charges": "+2/+1", "above_valence_band_eV": null, "below_conduction_band_eV": null}, {"charges": "+1/-1", "above_valence_band_eV": null, "below_conduction_band_eV": null}], "formation_energy_with_fermi_level_at_valence_band_top_eV": {"+2": -1.01, "+1": null, "0": 2.69, "-1": 4.26}, "formation_energy_with_fermi_level_in_mid_gap_eV": null, "growth_for_these_energies": {"favours_the_defect": "most", "chemical_potentials_from_elements_at_0_K_eV": {"Nb": -8.21, "Mo": -5.09}, "in_equilibrium_with": ["solid Mo₃O₆(P₂O₇) (structure by analogy)", "solid NbO(PO₄) from the Materials Project", "solid Mo₂O₂(PO₄)(P₂O₇) from the Materials Project"]}, "unpaired_electrons": {"+2": 1, "+1": 0, "-1": 0}, "capture_of_a_carrier": {"charge_before": 0, "captures": "electron", "zero_phonon_line_eV": 2.65, "relaxation_energy_eV": null, "mean_phonon_energy_meV": null, "huang_rhys_factor": null, "classical_barrier_to_nonradiative_capture_eV": null, "emission_peak_if_radiative_eV": null, "emission_width_at_300_K_eV": null}}, "structure": {"cell": {"a": 12.681, "b": 6.315, "c": 10.621}, "sites": [["Mo", "4c", -0.0005, 0.25, 0.2231], ["Mo", "4c", 0.2498, 0.25, 0.4778], ["P", "4c", 0.0306, 0.25, 0.6883], ["P", "4c", 0.3436, 0.25, 0.9861], ["O", "4c", 0.046, 0.25, 0.0758], ["O", "4c", 0.107, 0.25, 0.5806], ["O", "4c", 0.112, 0.25, 0.3145], ["O", "4c", 0.3299, 0.25, 0.6019], ["O", "4c", 0.3363, 0.25, 0.3516], ["O", "4c", 0.4101, 0.25, 0.1006], ["O", "4c", 0.414, 0.25, 0.8633], ["O", "8d", 0.037, 0.0547, 0.7719], ["O", "8d", 0.2265, 0.5558, 0.4703]], "relaxed_in": "r²SCAN", "starting_structure": "a measured one from the Crystallography Open Database"}, "ground_state": {"method": "r²SCAN", "program": "our DFT code", "energy_above_hull_meV_per_atom": 17, "magnetic_order": "none"}, "notes_on_the_results": {"notes": ["Charges from +3 to −1 were calculated, in a supercell of 120 atoms whose images lie 12.4 Å apart. There, at one mean-value k-point, away from Γ, VASP relaxed 19 defect structures with PBEsol, and then, with r²SCAN, the best at each charge that the defect held. A relaxation stops, often at its first step in the second functional, once it is predicted to gain under 4 meV more in the first or 8 meV in the second, and that gain is counted. One that runs out of steps may have up to 50 meV left. The size correction (after Kumagai and Oba) uses a static permittivity of 5.9 to 10.5 by axis. Of two sites it is on the one that is lowest at a charge of −1, by 0.25 eV in PBEsol. Its other charges were started only there, and on another site its levels may differ.", "Aligned by the mean electrostatic potential, HSE06's valence-band top lies 0.76 eV below r²SCAN's, and its conduction-band bottom 0.35 eV above r²SCAN's, whose gap is 3.10 eV with the supercell's settings. Unless it is said below, a deep level stays put while those edges move, so its depth changes by that edge's shift.", "The formation energies and levels are from single points in our DFT code with r²SCAN, at the same k-point, on the structures that VASP relaxed: the perfect cell's and the defect's at charges of +3, +2, +1, 0 and −1. The elements' energies are our DFT code's too, as the chemical potentials are. The structures, the spins, the orbitals that decide which states count and the relaxation that follows a capture are VASP's. So are r²SCAN's own gap and band edges above, and the energy by which the perfect crystal traps a carrier, which therefore compares only roughly with the energies here.", "At a charge of −1, it has 4 O at 1.73 to 2.04 Å, where Mo had 4 O at 1.66 to 1.96 Å. At a charge of +2, with one unpaired electron and 94% of the atoms' spin on two O, it has 5 O at 1.81 to 2.11 Å, where Mo had 5 O at 1.66 to 2.11 Å (of which 1 O is now 2.25 Å away), and lies 0.7 Å off the site, and 2 O atoms have moved 0.9 to 1.1 Å off their sites, and two O have formed a bond of 1.34 Å. At a charge of +3, with two unpaired electrons and 96% of the atoms' spin on two O, it has 4 O at 1.76 to 1.96 Å, where Mo had 4 O at 1.66 to 1.96 Å (of which 2 O are now 2.43 to 3.04 Å away), and lies 0.9 Å off the site, and 3 O atoms have moved 0.9 to 1.1 Å off their sites, and two O have formed a bond of 1.23 Å.", "At a charge of +1 it or the atoms near it can rearrange, but the best such structure that was found misses being stable by 0.17 eV where it comes nearest: it has 6 O at 1.92 to 2.01 Å, where Mo had 5 O at 1.66 to 2.11 Å, and lies 0.5 Å off the site, and one O atom has moved 1.1 Å off its site, and two O have formed a bond of 1.49 Å.", "Where a closed shell's last filled and first empty orbitals lay close in energy and were at least partly localised, our DFT code relaxed it in r²SCAN both without spin and as a triplet. For the charge of +3, where they lay 0.04 eV apart, the triplet was then relaxed in VASP too, and there it lies 0.71 eV lower than the closed shell, and so takes its place. No state with opposed spins and no net moment was sought.", "At a charge of 0 the defect can capture an electron from the conduction-band bottom, which frees 2.65 eV. The energy that the atoms then give to phonons is too sensitive to the small forces that were left on the initial structure, so it isn't given, and nor is what follows from it. Any error in HSE06's gap passes into these energies. This capture is at the level (0/−1), 1.57 eV above the valence-band top and 2.65 eV below the conduction-band bottom. That isn't among the levels above, since the state at a charge of 0 misses being stable by 0.19 eV where it comes nearest. In that state, with one unpaired electron and 80% of the atoms' spin on two O, it has 5 O at 1.81 to 2.13 Å, where Mo had 5 O at 1.66 to 2.11 Å. Transitions within Nb's own d or f shells weren't calculated. The electron is taken from its band's edge, though by this method it first traps itself in this crystal, by 0.78 eV, which would lower the zero-phonon line by as much.", "At a charge of +3 the last hole lies on the host, is repelled by the defect, and is bound by less than the valence-band top moves from r²SCAN to HSE06, so that charge isn't counted. The closed shell at a charge of +1 came out unstable beside a stable open one, from whose structure it wasn't started. So a lower form or spin of it may have been missed, and its energy and levels aren't settled. That charge may be the lowest in mid-gap, so the energy there isn't settled. Whether a charge more positive than +2 is stable isn't known, since that turns on an energy that this method can't give.", "These numbers aren't settled, and are only for information. The charges that came out stable are +3, +2 and −1.", "O₂ is taken as no richer than at 1000 K and 1 bar, and all else is at 0 K. With the Fermi level near enough to the valence-band top its energy may be below zero, and if so it would form until it had pushed the Fermi level back.", "Each charge's spin was chosen at a k-point that splits degenerate levels, and in PBEsol unless another came close there or a triplet was run as above, so a higher one may be the true one. Only the nearest neighbours are listed, so longer bonds may be left out. In such a compound of Mo, HSE06's gap may be too wide as well as too narrow, and the levels' depths err with it. The edges' error also passes into the formation energies of charged states, and of those with a shallow or localised carrier.", "At one or more charges, the potentials at the distant atoms, on which the correction for the supercell's size is aligned, disagree among themselves. So that correction is unusually uncertain there, and the values that it's likeliest to spoil aren't given.", "The remaining notes are on the crystal's structure and ground state.", "The crystal lies 17 meV per atom above another structure of this formula, one built by analogy with a form of W₂P₂O₁₁, in space group Pnma too but with its atoms arranged differently."]}, "run_times": {"this_property": ["Our DFT code, r²SCAN single point (60 atoms, 12 k-points): 30 s on 4 vCPUs (AMD EPYC).", "Our DFT code, HSE06 single point with band energies (60 atoms, 12 k-points, bands at 2 k-points): 5.6 min on 32 vCPUs (AMD EPYC).", "Our DFT code, r²SCAN single point with band energies (60 atoms, 45 k-points, bands at 4 k-points): 19 s on 16 vCPUs (AMD EPYC).", "Our DFT code, r²SCAN DFPT Γ-point phonons, permittivity and Born charges with their ground state (60 atoms, 12 k-points, further k-points of its own for the field's response): 3.7 min on 16 vCPUs (AMD EPYC).", "pydefect, finite-size charge corrections, 24 runs: 2 to 3 s each on 4 vCPUs (AMD EPYC), summing to 62 s.", "Our DFT code, r²SCAN relaxation of a supercell's atoms, to compare its spins, 2 runs (120 atoms, 1 k-point): 7.4 min (4 steps) and 37 min (spin-polarised, 9 steps) on 4 vCPUs (Intel Xeon).", "Our DFT code, r²SCAN single point, 6 runs (120 atoms, 1 k-point): from 42 s (charged cell) to 4.1 min (spin-polarised, charged cell) on 4 vCPUs (Intel Xeon), summing to 10 min.", "Its runs, timed or not, include those on the perfect crystal, and any on an element, but not those behind its hull of competing phases."]}}